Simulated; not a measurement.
{"formula": "Sr2GeSe2S2", "space_group": "P2_1/m", "property": "refractive index and optical absorption", "method": {"name": "r²SCAN+rVV10 by independent particles, moved to HSE06's gap, without excitons, local fields, phonons or spin–orbit coupling", "program": "dft", "known_error": "In our tests on 54 crystals with direct gaps over 1.2 eV, it missed the refractive index measured below the gap by 3% on average, while Abbe numbers were about a quarter too high, and absorption near the edge was often only half the measured."}, "notes": ["The onsets share the error of HSE06's gap. In our tests on 150 semiconductors to which it gave 1 to 4 eV, HSE06 missed the measured gap by 0.3 eV on average, and was up to about 1 eV too narrow in ionic ones.", "The remaining notes are on the crystal's structure and ground state.", "The gap in r²SCAN+rVV10 is typically 20 to 30% too narrow, by our tests."], "structure": {"cell": {"a": 6.89, "b": 6.706, "c": 8.326, "beta": 107.73}, "sites": [["Sr", "2e", 0.2238, 0.25, 0.0563], ["Sr", "2e", 0.238, 0.25, 0.558], ["Ge", "2e", 0.7744, 0.25, 0.196], ["Se", "2e", 0.5908, 0.25, 0.3908], ["Se", "2e", 0.5983, 0.25, 0.9079], ["S", "4f", 0.0096, 0.0029, 0.7471]], "relaxed_in": "r²SCAN+rVV10", "starting_structure": "a guess, made by putting other elements into another crystal's structure, and relaxing or resizing it with learned potentials"}, "values": {"refractive_index_at_long_wavelengths": 2.31, "electronic_permittivity": 5.33, "refractive_index_at_589_nm": 2.43, "refractive_index_at_589_nm_by_polarisation": {"along b": 2.37, "perpendicular to the bc plane": 2.4, "along c": 2.51}, "birefringence_at_long_wavelengths": 0.116, "birefringence_at_589_nm": 0.137, "abbe_number": null, "onset_of_direct_absorption_at_1_per_μm_eV": 3.01, "onset_above_band_gap_eV": 0.43, "onset_of_direct_absorption_at_10_per_μm_eV": 3.64, "direct_absorption_at_589_nm_per_μm": 0, "efficiency_of_an_ideal_solar_cell_0.5_μm_thick_by_direct_absorption_percent": 6.5}, "ground_state": {"method": "r²SCAN+rVV10", "program": "dft", "energy_above_hull_meV_per_atom": 0, "magnetic_order": "none"}, "notes_on_the_results": {"notes": ["Every transition is moved up by 0.57 eV, which makes the least direct gap 2.63 eV, as in HSE06. The band gap in HSE06 is 2.58 eV, and without phonons nothing is absorbed between the two.", "The transition across r²SCAN+rVV10's least direct gap, at Γ, is weak: its Kane energy 2|p|²/m is 0.82 eV, as a mean over polarisations. The first transition at that point whose mean Kane energy is 1 eV or more lies 0.70 eV higher.", "Direct absorption that is under 1 per μm, but can still matter in a thick piece, begins at the least direct gap of 2.63 eV.", "Some polarisation reaches 1 per μm at 2.65 eV, and at 3.23 eV all of them do, a spread of 0.59 eV. The first polarisation lies along b and the last at 10° from c, 90° apart.", "Up to 10 eV, the mean ε₂, smoothed by 0.1 eV, has a peak of 10 at 7.0 eV.", "The mean index rises by 0.1127 from 656 to 486 nm, for an Abbe number of 12.7, which doesn't count, since the crystal absorbs at or near those wavelengths.", "Sunlight (AM1.5G) offers 5.3 mA/cm² above the band gap of 2.58 eV, of which a film 500 nm thick on a mirror, with no reflection at its front, absorbs 3.1 by direct transitions. With only the radiative loss of a perfect absorber with that gap, a film's efficiency would be 6.5%."]}, "run_times": {"this_property": ["HSE06 single point with band energies (14 atoms, 24 k-points, bands at 2 k-points): 20 s on 16 vCPUs (AMD EPYC).", "r²SCAN+rVV10 single point with independent-particle optics (14 atoms, 48 k-points, 165 bands, k·p interpolation between the k-points): 1.8 min on 4 vCPUs (AMD EPYC).", "r²SCAN+rVV10 single point with independent-particle optics (14 atoms, 48 k-points, 1 k-point for the optics, 46 empty bands): 40 s on 4 vCPUs (AMD EPYC).", "Together these used 15 vCPU-minutes."]}}